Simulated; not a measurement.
{"formula": "La3PtAu3", "space_group": "C2/m", "property": "relaxed structure and formation energy", "method": {"name": "r²SCAN", "program": "dft", "known_error": "On alloys and other crystals with few anions or none in our tests, it missed measured formation enthalpies by 0.05 eV per atom and volumes by 1.5% on average. Its competing phases and elements may have used any of our builds. Put on one zero, their energies agreed within 0.13 meV per atom in nine of ten, but about one magnetic run in fifty ended in another state."}, "notes": ["The values with spin–orbit coupling rest on a further run, with no atom moved. All the others leave it out.", "The hull is built from a list of measured and predicted phases of these elements, in the same method. Most of those were relaxed by a learned potential and then loosely by DFT, which in a few left the potential's cell as it was.", "In our tests the cohesive energies of 22 transition metals missed by 0.4 eV per atom on average, and a compound carries its elements' errors in proportion.", "The states at the Fermi level are averaged over about 0.1 eV.", "A label such as La1 counts that element's sites, in the structure's order.", "The formation energy is relative to double hcp La, fcc Pt and fcc Au.", "Our list of phases has no other structure of this formula, so none was compared."], "structure": {"cell": {"a": 11.312, "b": 4.112, "c": 16.404, "beta": 106.65}, "sites": [["La", "4i", 0.0611, 0, 0.3966], ["La", "4i", 0.1008, 0, 0.9225], ["La", "4i", 0.2393, 0, 0.2327], ["Pt", "4i", 0.2677, 0, 0.6384], ["Au", "4i", 0.3771, 0, 0.4498], ["Au", "4i", 0.3797, 0, 0.9254], ["Au", "4i", 0.4889, 0, 0.7731]], "relaxed_in": "r²SCAN", "before_relaxation": {"source": "a calculated one from the Alexandria database", "space_group": "C2/m", "cell": {"a": 11.173, "b": 4.124, "c": 16.555, "beta": 105.49}, "sites": [["La", "4i", 0.0453, 0, 0.3925], ["La", "4i", 0.1026, 0, 0.923], ["La", "4i", 0.2345, 0, 0.2343], ["Pt", "4i", 0.2723, 0, 0.6374], ["Au", "4i", 0.3685, 0, 0.4575], ["Au", "4i", 0.3809, 0, 0.9252], ["Au", "4i", 0.4932, 0, 0.7734]]}}, "values": {"formation_energy_eV_per_atom": -0.978, "energy_above_hull_meV_per_atom": 27, "cohesive_energy_eV_per_atom": 4.94, "band_gap_eV": 0.0, "states_at_fermi_level_per_eV_per_atom": 0.62, "unenhanced_sommerfeld_coefficient_mJ_per_K2_per_mol_of_atoms": 1.46, "density_g_per_cm3": 10.93, "volume_Å3_per_atom": 26.11, "magnetic_order": "none", "formation_energy_with_spin_orbit_eV_per_atom": -0.983, "band_gap_with_spin_orbit_eV": 0.0, "states_at_fermi_level_with_spin_orbit_per_eV_per_atom": 0.61, "dimensions_of_bonding": 3, "is_polar": false, "nearest_neighbours_Å": {"Pt–Au": 2.76, "Au–Au": 2.8, "La–Pt": 2.97, "La–Au": 3.1}, "neighbours": {"La1": "4 Pt (2 at 2.99, 1 at 3.60 and 1 at 3.99 Å), 7 Au at 3.17 to 3.43 Å and 4 La (1 at 3.80, 1 at 4.01 and 2 at 4.11 Å)", "La2": "7 Au at 3.14 to 3.25 Å and 8 La at 3.87 to 4.14 Å", "La3": "2 Pt at 2.97 Å, 6 Au (1 at 3.10, 4 at 3.28 and 1 at 3.45 Å) and 6 La at 3.80 to 4.11 Å", "Pt": "3 Au (2 at 2.76 and 1 at 2.82 Å) and 5 La (2 at 2.97, 2 at 2.99 and 1 at 3.60 Å)", "Au1": "2 Pt at 2.76 Å, 1 Au at 2.80 Å and 6 La at 3.17 to 3.45 Å", "Au2": "2 Au at 3.09 and 3.10 Å and 7 La at 3.14 to 3.28 Å", "Au3": "1 Pt at 2.82 Å, 1 Au at 3.09 Å and 7 La at 3.10 to 3.38 Å"}, "lowest_mixture_of_other_formulas": [{"formula": "La3Au4", "space_group": "R-3", "share_of_atoms": 0.5, "formation_energy_eV_per_atom": -0.904, "structure_is_by_analogy": true}, {"formula": "LaPt", "space_group": "Cmcm", "share_of_atoms": 0.286, "formation_energy_eV_per_atom": -1.273, "structure_is_from": "the Materials Project"}, {"formula": "LaAu2", "space_group": "Imma", "share_of_atoms": 0.214, "formation_energy_eV_per_atom": -0.883, "structure_is_from": "the Materials Project"}], "energy_above_that_mixture_meV_per_atom": 27}, "notes_on_the_results": {"notes": ["DFT reaches this structure both by itself and after a learned potential has taken the relaxation's first steps. No distortion of lower symmetry was looked for, except any that an order of spins or orbitals brings, so the crystal may be unstable against one.", "No lower state came from starting with parallel or opposed spins."]}, "run_times": {"relaxation_and_ground_state": ["The learned potential PET-MAD, first guess at the structure, which DFT may not use (14 atoms): 16 s on 4 vCPUs (AMD EPYC).", "r²SCAN single point, 2 runs (14 atoms, 36 k-points, spin-polarised): 23 to 39 s each on 4 vCPUs (AMD EPYC).", "r²SCAN single point, 12 runs: from 10 s (14 atoms, 120 k-points, light settings) to 51 s (28 atoms, 60 k-points, spin-polarised, light settings) on 16 vCPUs (AMD EPYC), summing to 4.2 min.", "r²SCAN relaxation, 2 runs (14 atoms, 5 steps): 15 s (54 k-points) and 23 s (120 k-points) on 16 vCPUs.", "r²SCAN single point with band energies (14 atoms, 120 k-points, bands at 183 k-points): 37 s on 16 vCPUs (AMD EPYC).", "r²SCAN single point with density of states (14 atoms, 100 k-points, 800-point k-mesh for the density of states): 35 s on 16 vCPUs (AMD EPYC).", "r²SCAN+SOC single point with density of states (14 atoms, 100 k-points, 800-point k-mesh for the density of states): 2.4 min on 16 vCPUs (AMD EPYC).", "Together these used 2.4 vCPU-hours."]}}